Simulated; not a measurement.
{"formula": "Sc2RuAl3", "space_group": "R-3m", "property": "electric field gradients and quadrupole couplings", "method": {"name": "r²SCAN", "program": "dft", "known_error": "In our tests on 74 crystals, 83 quadrupole couplings of various elements lay typically 10% from the measured ones, and within 25% four times in five, though small ones can be far off."}, "notes": ["The gradients are for atoms at rest. Vzz is the tensor's principal value of largest size. A coupling is the size of eQVzz/h, for the isotope's tabulated quadrupole moment Q (Stone, IAEA, INDC(NDS)-0833, 2021)."], "caution": "Some of these results are doubtful; see the notes after them.", "structure": {"cell": {"a": 5.277, "c": 12.775}, "sites": [["Sc", "6c", 0, 0, 0.3722], ["Ru", "3a", 0, 0, 0], ["Al", "9d", 0.5, 0, 0.5]], "relaxed_in": "r²SCAN", "starting_structure": "a calculated one from the Alexandria database"}, "values": {"sites": {"Sc": {"Vzz_1e21_V_per_m2": 1.17, "asymmetry": 0.0, "isotope": "45Sc", "quadrupole_coupling_size_MHz": 6.24, "highest_NQR_line_MHz": 1.34}, "Ru": {"Vzz_1e21_V_per_m2": 1.57, "asymmetry": 0.0, "isotope": "101Ru", "quadrupole_coupling_size_MHz": 17.4, "highest_NQR_line_MHz": 5.23}, "Al": {"Vzz_1e21_V_per_m2": -2.26, "asymmetry": 0.18, "Vzz_axis": "at 16° to its shortest bond (to Ru)", "isotope": "27Al", "quadrupole_coupling_size_MHz": 8.0, "highest_NQR_line_MHz": 2.38}}}, "ground_state": {"method": "r²SCAN", "program": "dft", "energy_above_hull_meV_per_atom": 35, "magnetic_order": "none"}, "notes_on_the_results": {"notes": ["By Löwdin's projections, Al's p orbital along the axis of Vzz holds 0.94 electrons, and the two across it 0.80 each on average. These counts move charge from anions to cations, so they compare only between sites with like neighbours, and to about 0.03 electron. In our tests an imbalance of under 0.2 electron followed the gradient poorly.", "At Sc and Ru, a coarser mesh of k-points may change the gradient by up to a quarter, or by 0.04 × 10²¹ V/m² where it is small.", "The remaining notes are on the crystal's structure and ground state.", "The crystal lies 35 meV per atom above another structure of this formula, one from the Materials Project in space group P6_3/mmc."]}, "run_times": {"this_property": ["r²SCAN single point with electric field gradients (6 atoms, 16×16×16 k-mesh): 5 s on 16 vCPUs (AMD EPYC).", "r²SCAN single point with electric field gradients (6 atoms, 12×12×12 k-mesh): 18 s on 4 vCPUs (Intel Xeon).", "r²SCAN single point (6 atoms, 1,024 k-points): 16 s on 4 vCPUs (Intel Xeon).", "Together these used 3.6 vCPU-minutes."]}}